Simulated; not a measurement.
{"formula": "Sr2Rh4IrSb3", "space_group": "P-4m2", "property": "electric field gradients and quadrupole couplings", "method": {"name": "r²SCAN", "program": "dft", "known_error": "These runs use the DFT code's usual PAW data, as the ground state did."}, "notes": ["The gradients are for atoms at rest. Vzz is the tensor's principal value of largest size. A coupling is the size of eQVzz/h, for the isotope's tabulated quadrupole moment Q (Stone, IAEA, INDC(NDS)-0833, 2021). A site's number counts its element's sites in the structure's order.", "Spin–orbit coupling is left out, which can move the gradients at and beside Ir and Sb. In our tests it moved some heavy elements' by next to nothing, and Bi's in Bi₂Se₃ by over half.", "The gradients are those of the magnetic state, whose order, uneven filling of the orbitals or slight distortion can give a site a gradient or an asymmetry that the structure's symmetry forbids. Where it makes a site's atoms differ, the largest is given. An NQR line leaves out the hyperfine field of that order, which would split it."], "caution": "Some of these results are doubtful; see the notes after them.", "values": {"sites": {"Sr": {"Vzz_1e21_V_per_m2": 1.46, "asymmetry": 0.86, "isotope": "87Sr", "quadrupole_coupling_size_MHz": 10.8, "highest_NQR_line_MHz": 1.68}, "Rh1": {"Vzz_1e21_V_per_m2": -1.04, "asymmetry": 0.0}, "Rh2": {"Vzz_1e21_V_per_m2": null}, "Rh3": {"Vzz_1e21_V_per_m2": 5.53, "asymmetry": 0.96}, "Ir": {"Vzz_1e21_V_per_m2": 7.99, "asymmetry": 0.0, "Vzz_axis": "along c", "isotope": "191Ir", "quadrupole_coupling_size_MHz": 158, "highest_NQR_line_MHz": 78.8}, "Sb1": {"Vzz_1e21_V_per_m2": -11.0, "asymmetry": 0.0, "isotope": "121Sb", "quadrupole_coupling_size_MHz": 145, "highest_NQR_line_MHz": 43.4}, "Sb2": {"Vzz_1e21_V_per_m2": -6.54, "asymmetry": 0.24, "isotope": "121Sb", "quadrupole_coupling_size_MHz": 85.9, "highest_NQR_line_MHz": 25.5}}}, "structure": {"cell": {"a": 4.458, "c": 10.637}, "sites": [["Sr", "2g", 0, 0.5, 0.2544], ["Rh", "1a", 0, 0, 0], ["Rh", "1b", 0.5, 0.5, 0], ["Rh", "2g", 0, 0.5, 0.6209], ["Ir", "1c", 0.5, 0.5, 0.5], ["Sb", "1d", 0, 0, 0.5], ["Sb", "2g", 0, 0.5, 0.8667]], "relaxed_in": "r²SCAN", "starting_structure": "a calculated one from the Alexandria database"}, "ground_state": {"method": "r²SCAN", "program": "dft", "energy_above_hull_meV_per_atom": 36, "magnetic_order": "antiferromagnetic", "kind_of_order_is_decided_in_this_method": false}, "notes_on_the_results": {"notes": ["In 10²¹ V/m², Vzz comes out as −0.26 (asymmetry 0.00) at Rh2. That isn't given as a value, since it changes much with the k-points.", "By Löwdin's projections in the DFT code, Ir's d orbitals hold 7.99 electrons, and dxy + dx²−y² − (dxz + dyz)/2 − dz² is +0.08, with z along the axis of Vzz. These counts move charge from anions to cations, so they compare only between sites with like neighbours, and to about 0.03 electron. A positive imbalance makes Vzz more positive, but uneven p orbitals, which aren't counted, often outweigh it.", "The gradient at Ir is less sure than the known error says.", "At Sr, Rh1, Rh3, Sb1 and Sb2, a coarser mesh of k-points may change the gradient by up to a quarter, or by 0.04 × 10²¹ V/m² where it is small.", "Where the asymmetry is near 1, Vzz's sign and axis say little.", "The remaining notes are on the crystal's structure and ground state.", "The magnetic order is undecided, since the lowest states are too close to rank with confidence. Only some starts reach its moments, and DFT often gives such a metal moments that the real one lacks, so this one's may not be real."]}, "run_times": {"this_property": ["r²SCAN single point with electric field gradients (20 atoms, 484 k-points, spin-polarised): 3.1 min on 16 vCPUs (Intel Xeon).", "r²SCAN single point with electric field gradients on a coarser k-mesh as a check (20 atoms, 256 k-points, spin-polarised): 2.6 min on 16 vCPUs (Intel Xeon).", "r²SCAN single point (20 atoms, 256 k-points, spin-polarised): 1.8 min on 16 vCPUs (AMD EPYC).", "Together these used 2.0 vCPU-hours."]}}